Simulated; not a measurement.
{"formula": "Sm3OsO7", "space_group": "Cmcm", "property": "surface energy and band edges", "of": {"face": "(1 0 1)", "termination": "half a plane of O, with O at 0.54 Å and O at 0.81 Å beneath it as cut"}, "method": {"name": "r²SCAN on a slab", "program": "our DFT code", "known_error": "Magnets with a gap are untested, and on ten faces of other crystals ionisation energies were on average 0.8 eV too low in r²SCAN and 0.4 eV off in HSE06, and up to 1.7 and 1.1 too low."}, "notes": ["The slab was started in the crystal's magnetic order, and no other was tried at the face.", "The band edges are the crystal's own, and leave out the face's states in the gap.", "The moments are sizes, for each element's outermost atoms, however deep those lie. Each is within a sphere whose radius is about 0.4 of its atom's shortest bond, so a change in that bond at the face changes the value by that alone.", "The cut leaves half of one plane on each side, and a face that ends in a whole plane can have very different values.", "The cut breaks 14.5 Sm–O (2.35 to 2.59 Å) and 2.1 Os–O (1.95 Å) bonds per nm², for the two new faces together.", "The slab's atoms weren't shaken in DFT, so any distortion that orders the orbitals at the face may have been missed. In our tests with a U on six faces whose ions have a choice of orbitals, shaking lowered two surface energies, by 12 and 23%.", "The band edges leave out the 4f levels of Sm, which may really lie in the gap and set the ionisation energy or the affinity.", "The slab is bare and stoichiometric. A learned potential (PET-OMat) chose its cut and starting positions, from which r²SCAN relaxed it, with its middle held. A reconstruction may have been missed.", "The remaining notes are on the crystal's structure and ground state.", "Sm is calculated as trivalent, with its 4f electrons held in the core, so their moment and levels are left out. Its PAW file is pslibrary's, regenerated with an added f projector that was set by agreement with VASP.", "Sm's empty 4f level may really lie below the conduction band, and narrow the gap.", "With spin–orbit coupling a gap in r²SCAN is usually too narrow, so it needn't be nearer the real one than the gap without.", "The ground state's values with spin–orbit coupling are our DFT code's without it, plus the changes that VASP finds in r²SCAN, since our DFT code can't add it with our PAW files that hold 4f electrons in the core.", "The magnetic orders were compared without spin–orbit coupling, which is strong on Os, and can change which is lowest.", "r²SCAN can choose the wrong magnetic order, or give one to a crystal that really has none."], "caution": "Some of these results are doubtful; see the notes after them.", "structure": {"cell": {"a": 10.755, "b": 7.398, "c": 7.473}, "sites": [["Sm", "4a", 0, 0, 0], ["Sm", "8g", 0.2252, 0.3, 0.25], ["Os", "4b", 0, 0.5, 0], ["O", "4c", 0, 0.424, 0.25], ["O", "8g", 0.1321, 0.0251, 0.25], ["O", "16h", 0.126, 0.3114, 0.5367]], "relaxed_in": "r²SCAN", "starting_structure": "a measured one from the Crystallography Open Database", "slab": {"atoms": 264, "thickness_A": 18.4, "surface_cell": {"a": 14.8, "b": 15.04, "gamma": 119.5}}}, "values": {"surface_energy_J_per_m2": 1.18, "ionisation_energy_eV": 5.4, "electron_affinity_eV": 4.12, "gap_at_face_eV": 0.39, "filled_surface_states_above_valence_top_eV": 0.7, "empty_surface_states_below_conduction_bottom_eV": 0.19, "tensile_surface_stress_averaged_over_directions_N_per_m": 1.3, "outer_atoms_move_out_from_slab_middle_A": {"O": -0.19}, "moment_within_spheres_of_topmost_atoms_μB": {"Os": {"least": 0.32, "greatest": 1.17}}, "their_moment_within_spheres_in_the_crystal_μB": {"Os": 1.31}}, "ground_state": {"method": "r²SCAN", "program": "our DFT code", "energy_above_hull_meV_per_atom": 5, "magnetic_order_without_4f_moments": "antiferromagnetic"}, "notes_on_the_results": {"notes": ["Relaxing moves O atoms by up to 1.1 Å, so the values are of a face that has rearranged, and may no longer end as it was cut.", "A calculation of the band edges in HSE06 failed.", "The values leave out spin–orbit coupling, which takes the crystal's gap from 1.28 to 0.94 eV, and can move both band edges.", "Another cut of this face, which the learned potential puts about as low or lower, wasn't calculated to the end or failed a check.", "The remaining notes are on the crystal's structure and ground state.", "The crystal lies 5 meV per atom above another structure of this formula, in space group Pna2_1.", "The ground state's band edges weren't searched for again with spin–orbit coupling, so its gap with that may be too wide.", "Without a U, the gap in r²SCAN of a compound with moments on an open d shell can be several times too narrow."]}, "run_times": {"this_property": ["The learned potential PET-OMat, first guess at the structure, which DFT may not use (44 atoms): 10 s on 4 vCPUs (Intel Xeon).", "The learned potential PET-OMat, screening and relaxations of candidate slabs, 4 runs: from 2.0 min (at most 96 atoms, 1 face) to 12 min (at most 200 atoms, 8 faces) on 16 vCPUs, summing to 25 min.", "Our DFT code, r²SCAN single point, 19 runs (spin-polarised): from 23 s (44 atoms, 24 k-points) to 9.7 min (264 atoms, 4 k-points, cell with vacuum) on 16 vCPUs, summing to 74 min.", "Our DFT code, r²SCAN single point, 2 runs (16 k-points, spin-polarised, cell with vacuum): 8.2 min (176 atoms) and 25 min (264 atoms) on 32 vCPUs (AMD EPYC).", "Our DFT code, r²SCAN relaxation in a fixed cell, 6 runs (spin-polarised, cell with vacuum): from 1.9 min (44 atoms, 9 k-points, 7 steps) to 21 min (176 atoms, 4 k-points, 8 steps) on 16 vCPUs (Intel Xeon), summing to 55 min.", "Our DFT code, r²SCAN relaxation in a fixed cell, 3 runs (spin-polarised, cell with vacuum): from 9.1 min (264 atoms, 4 k-points, 8 steps) to 32 min (264 atoms, 9 k-points, 15 steps) on 32 vCPUs, summing to 66 min.", "Our DFT code, r²SCAN single point with band energies (264 atoms, 16 k-points, bands at 14 k-points, spin-polarised, cell with vacuum): 36 min on 32 vCPUs (AMD EPYC).", "Our DFT code, r²SCAN single point with band energies, 4 runs (spin-polarised): from 46 s (44 atoms, 18 k-points, bands at 1 k-point) to 28 min (264 atoms, 4 k-points, bands at 14 k-points, cell with vacuum) on 16 vCPUs (Intel Xeon), summing to 56 min.", "Our DFT code, HSE06 single point with band energies (44 atoms, 18 k-points, bands at 5 k-points, spin-polarised): 17 min on 32 vCPUs (Intel Xeon).", "Our DFT code, HSE06 single point, out of memory (176 atoms, 4 k-points, spin-polarised, cell with vacuum): 3.3 min on 16 vCPUs (Intel Xeon).", "Our DFT code, HSE06 single point, unfinished (88 atoms, 6 k-points, spin-polarised, cell with vacuum): 5.0 h on 32 vCPUs (Intel Xeon).", "Our DFT code, HSE06 single point (44 atoms, 9 k-points, spin-polarised, cell with vacuum): 81 min on 16 vCPUs (Intel Xeon).", "Together these used 320 vCPU-hours.", "These runs were for 4 cuts of its faces together."]}}